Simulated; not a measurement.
{"formula": "MgCd3Te4", "space_group": "Amm2", "property": "point defect", "of": {"defect": "interstitial H"}, "method": {"name": "r²SCAN+rVV10 supercell at one k-point, searched from several starting structures in PBEsol, corrected for its size, and set against HSE06's band edges", "program": "VASP 6.6.1, with our DFT code for the band edges and the permittivity, and pydefect 0.10.1 for the correction", "known_error": "Hydrogen's levels were 0.07 eV from measured ones on average in eight semiconductors; formation energies were 0.5 eV off for Schottky and Frenkel pairs, nearly all in halides, and a like calculation of neutral oxygen vacancies was 0.8 eV off."}, "notes": ["Charges from +1 to −1 were calculated, in a supercell of 48 atoms whose images lie 12.2 Å apart. There, at one mean-value k-point, away from Γ, VASP relaxed eleven defect structures with PBEsol, and then, with r²SCAN+rVV10, the best at each charge that the defect held. A relaxation stops, often at its first step in the second functional, once it is predicted to gain under 4 meV more in the first or 8 meV in the second, and that gain is counted. One that runs out of steps may have up to 50 meV left. The size correction (after Kumagai and Oba) uses a static permittivity of 9.5.", "H₂ is taken as no richer than at 1000 K and 1 bar, and all else is at 0 K.", "Only its likeliest places were calculated, so a lower one may have been missed. Only the nearest neighbours are listed, so longer bonds may be left out.", "The remaining notes are on the crystal's structure and ground state.", "The gap in r²SCAN+rVV10 is typically 20 to 30% too narrow, by our tests.", "With spin–orbit coupling a gap in r²SCAN+rVV10 is usually too narrow, so it needn't be nearer the real one than the gap without."], "values": {"host_band_gap_eV": 1.92, "stable_charges": [1, -1], "transition_levels": [{"charges": "+1/-1", "above_valence_band_eV": 1.0, "below_conduction_band_eV": 0.92}], "formation_energy_with_fermi_level_at_valence_band_top_eV": {"+1": 1.09, "0": 2.76, "-1": 3.09}, "formation_energy_with_fermi_level_in_mid_gap_eV": 2.05, "growth_for_these_energies": {"favours_the_defect": "most", "chemical_potentials_from_elements_at_0_K_eV": {"H": -0.71}, "in_equilibrium_with": ["H₂ gas at 1000 K and 1 bar"]}}, "structure": {"cell": {"a": 4.596, "b": 9.184, "c": 12.992}, "sites": [["Mg", "2a", 0, 0, 0], ["Cd", "2a", 0, 0, 0.498], ["Cd", "4e", 0.5, 0.2488, 0.249], ["Te", "2b", 0.5, 0, 0.1212], ["Te", "2b", 0.5, 0, 0.6239], ["Te", "4d", 0, 0.247, 0.8752]], "relaxed_in": "r²SCAN+rVV10", "starting_structure": "a calculated one, made by putting other elements into a structure from the Materials Project or the Crystallography Open Database and relaxing it with the learned potential PET-OMat"}, "ground_state": {"method": "r²SCAN+rVV10", "program": "our DFT code", "energy_above_hull_meV_per_atom": 2, "magnetic_order": "none"}, "notes_on_the_results": {"notes": ["Aligned by the mean electrostatic potential, HSE06's valence-band top lies 0.23 eV below r²SCAN+rVV10's, and its conduction-band bottom 0.16 eV above r²SCAN+rVV10's, whose gap is 1.52 eV with the supercell's settings. These values leave out spin–orbit coupling, which narrows the ground state's gap by 0.25 eV. Unless it is said below, a deep level stays put while those edges move, so its depth changes by that edge's shift.", "The level (+1/−1) takes more than one electron at once (negative U), and there the charge 0 lies 0.67 eV higher.", "At a charge of +1, it has 1 Te at 1.68 Å. At a charge of −1, it has 2 Mg at 1.90 Å, and 2 Mg atoms have moved 0.7 to 0.8 Å towards it."]}, "run_times": {"this_property": ["Our DFT code, r²SCAN single point, 2 runs (8 atoms): 6 s (32 k-points) and 13 s (128 k-points) on 4 vCPUs (AMD EPYC).", "Our DFT code, r²SCAN single point with band energies, 3 runs (8 atoms): from 6 s (32 k-points, bands at 10 k-points) to 23 s (32 k-points, bands at 63 k-points) on 4 vCPUs, summing to 42 s.", "Our DFT code, HSE06 single point with band energies (8 atoms, 45 k-points, bands at 1 k-point): 48 s on 16 vCPUs (AMD EPYC).", "Our DFT code, r²SCAN DFPT Γ-point phonons, permittivity and Born charges with their ground state (8 atoms, 54 k-points, 250-point k-mesh for the density and further k-points of its own for the field's response): 3.9 min on 4 vCPUs (AMD EPYC 9R45).", "pydefect, finite-size charge corrections, 13 runs: 2 to 3 s each on 4 vCPUs, summing to 29 s.", "Its runs, timed or not, include those on the perfect crystal, and any on an element, but not those behind its hull of competing phases."]}}